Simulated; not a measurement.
{"formula": "CdZn4S5", "space_group": "P3m1", "property": "point defect", "of": {"defect": "S on Cd's site", "site": ["Cd", "1a", 0, 0, 0]}, "method": {"name": "DD-RSH-CAM supercell at one k-point, with the atoms held where r²SCAN left them after a search in PBEsol, and corrected for its size", "program": "VASP 6.6.1, with our DFT code for the band gap and the permittivities, and pydefect 0.10.1 for the correction"}, "notes": ["The exact exchange is cut off at 9.6 Å, the radius of a sphere of the supercell's volume, but the nearest images lie only 11.6 Å apart. A bond's or an ion's electrons spread over an Å or two, so they partly exchange with their own copies, which lowers the valence band, and can put a level in DD-RSH-CAM too high in the gap by perhaps 0.2 eV.", "The remaining notes are on the crystal's structure and ground state.", "The gap in r²SCAN is typically 20 to 30% too narrow, by our tests."], "caution": "Some of these results are doubtful; see the notes after them.", "values": {"stable_charges": null, "transition_levels": null}, "structure": {"cell": {"a": 3.864, "c": 31.972}, "sites": [["Cd", "1a", 0, 0, 0], ["Cd", "1a", 0, 0, 0.2094], ["Zn", "1a", 0, 0, 0.4092], ["Zn", "1a", 0, 0, 0.6029], ["Zn", "1a", 0, 0, 0.7966], ["Zn", "1b", "1/3", "2/3", 0.1027], ["Zn", "1b", "1/3", "2/3", 0.3123], ["Zn", "1b", "1/3", "2/3", 0.506], ["Zn", "1b", "1/3", "2/3", 0.6998], ["Zn", "1b", "1/3", "2/3", 0.8932], ["S", "1a", 0, 0, 0.0791], ["S", "1a", 0, 0, 0.2885], ["S", "1a", 0, 0, 0.4822], ["S", "1a", 0, 0, 0.676], ["S", "1a", 0, 0, 0.8697], ["S", "1b", "1/3", "2/3", 0.1754], ["S", "1b", "1/3", "2/3", 0.3854], ["S", "1b", "1/3", "2/3", 0.5791], ["S", "1b", "1/3", "2/3", 0.7728], ["S", "1b", "1/3", "2/3", 0.9659]], "relaxed_in": "r²SCAN", "starting_structure": "a calculated one from the Materials Project"}, "ground_state": {"method": "r²SCAN", "program": "our DFT code", "energy_above_hull_meV_per_atom": 23, "magnetic_order": "none"}, "notes_on_the_results": {"notes": ["Charges from +4 to 0 were calculated, in a supercell of 180 atoms whose images lie 11.6 Å apart. There, at one mean-value k-point, away from Γ, VASP relaxed 20 defect structures with PBEsol, and then, with r²SCAN, the best at each charge that the defect held. A relaxation stops, often at its first step in the second functional, once it is predicted to gain under 4 meV more in the first or 8 meV in the second, and that gain is counted. One that runs out of steps may have up to 50 meV left. The size correction (after Kumagai and Oba) uses a static permittivity of 8.5 to 8.8 by axis. Of two sites it is on the one that is lowest at a charge of +4, by 0.11 eV in PBEsol. Its other charges were started only there, and on another site its levels may differ.", "VASP then ran DD-RSH-CAM on three of the defect's structures and on the perfect cell, with the atoms held. Those are the states that were stable in r²SCAN or might become so, and the hybrid hasn't tested any other charge. The valence-band top is the perfect cell's highest level, moved by r²SCAN's step from its k-point to the true top, and the gap of 3.1 eV is DD-RSH-CAM's by our DFT code. DD-RSH-CAM's share of exact exchange falls from 100% at short range to 18% at long range, which is the inverse of the crystal's electronic permittivity, and is half way between at 0.4 Å.", "Its levels in DD-RSH-CAM aren't settled, since the exact exchange reaches too far for a supercell of this shape.", "Counting from the valence-band top, the study from r²SCAN's energies, in HSE06's gap of 2.6 eV, has (+2/+1) at 0.23 eV; (+1/0) at 0.72 eV. That puts (+2/+1) 2.33 eV and (+1/0) 1.85 eV below HSE06's conduction-band bottom.", "These further numbers aren't settled. By DD-RSH-CAM's own states, at +2, +1 and 0, (+2/+1) lies 0.79 eV above the valence-band top, and (+1/0) lies 1.17 eV above the valence-band top."], "on_the_method": {"known_error": "This sort of defect wasn't checked systematically, but donors' levels deeper than 0.1 eV were 0.4 eV from measured ones on average, and anion vacancies' 0.2 eV."}}, "run_times": {"this_property": ["Our DFT code, r²SCAN DFPT permittivity and Born charges with their ground state (20 atoms, 49 k-points, further k-points of its own for the field's response): 84 s on 16 vCPUs (AMD EPYC).", "Our DFT code, RPA@r²SCAN dielectric matrix at one q-point with its ground state (20 atoms, 4 k-points, 1,724 empty bands, 150 eV screening cutoff): 47 s on 16 vCPUs (AMD EPYC).", "Our DFT code, DD-RSH-CAM single point (20 atoms, 36 k-points): 1.7 min on 16 vCPUs (AMD EPYC).", "Our DFT code, r²SCAN single point (20 atoms, 36 k-points): 11 s on 4 vCPUs (Intel Xeon 6975P-C).", "Our DFT code, HSE06 single point (20 atoms, 36 k-points): 73 s on 16 vCPUs (AMD EPYC).", "Our DFT code, r²SCAN single point with band energies (20 atoms, 64 k-points, bands at 4 k-points): 19 s on 4 vCPUs (AMD EPYC).", "Our DFT code, r²SCAN DFPT Γ-point phonons, permittivity and Born charges with their ground state (20 atoms, 49 k-points, further k-points of its own for the field's response): 2.2 min on 16 vCPUs (AMD EPYC).", "pydefect, finite-size charge corrections, 19 runs: 2 to 5 s each on 4 vCPUs, summing to 68 s.", "Its runs, timed or not, include those on the perfect crystal, and the semilocal search for the defect's structures."]}}